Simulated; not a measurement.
{"formula": "Ag2In2SeS3", "space_group": "C2", "property": "large polarons", "method": {"name": "r²SCAN+rVV10, by Fröhlich's model and Feynman's solution of it, from the band masses, the Born charges and the vibrations at Γ, with the response to a field in r²SCAN", "program": "dft", "known_error": "In our tests on six simple semiconductors and halides, the electrons' coupling lay within 20% of the value that follows from measurements in five (listed by Devreese, arXiv:cond-mat/0004497) and was half of it in CuCl (whose measured phonon we took from memory), and holes, edges of d or f bands and compounds of Pb, Bi or Po weren't tested."}, "notes": ["Spin–orbit coupling is left out. Where an edge is made of the levels of In or Se, other than s levels, it can change that carrier's mass severalfold, and the other values change with the mass.", "Masses are in electron masses, at the polar phonons' energy from each band edge, and α is the Fröhlich coupling. The model leaves out short-range forces, which can trap a carrier whatever its α.", "The remaining notes are on the crystal's structure and ground state.", "r²SCAN+rVV10 puts Cu's and Ag's filled d levels too high, so such a compound's gap is typically 0.6 to 1.1 eV too narrow, and can close."], "caution": "Some of these results are doubtful; see the notes after them.", "values": {"electron_frohlich_coupling": 0.322, "electron_polaron_binding_meV": 9.5, "electron_polaron_mass_m_e": 0.12, "hole_frohlich_coupling": 0.666, "hole_polaron_binding_meV": 20, "hole_polaron_mass_m_e": 0.55, "mean_longitudinal_polar_phonon_meV": 30}, "structure": {"cell": {"a": 12.831, "b": 5.874, "c": 5.975, "beta": 117.36}, "sites": [["Ag", "4c", 0.1349, 0, 0.865], ["In", "4c", 0.1249, 0.4865, 0.3767], ["Se", "2a", 0, 0.746, 0], ["S", "2b", 0, 0.2497, 0.5], ["S", "4c", 0.2479, 0.2333, 0.2634]], "relaxed_in": "r²SCAN+rVV10", "starting_structure": "a calculated one from the Open Quantum Materials Database"}, "ground_state": {"method": "r²SCAN+rVV10", "program": "dft", "energy_above_hull_meV_per_atom": 7, "magnetic_order": "none"}, "notes_on_the_results": {"notes": ["ε∞ is 7.02 and ε₀ is 10.0, and 1/ε∞ − 1/ε₀, as a mean over directions, is 0.0429. The longitudinal polar modes that screen most lie between 18 and 42 meV.", "Electrons, at Γ: the conductivity mass is 0.12, and α uses ⟨√m⟩² = 0.11. Summed over the polar modes, α is 0.32, and with a mean phonon of 30 meV the length √(ħ/2mω) is 33.7 Å. The polaron is bound by 9.5 meV, and its mass is 0.12.", "Holes, at Γ: the conductivity mass is 0.47, and α uses ⟨√m⟩² = 0.50. Summed over the polar modes, α is 0.67, and with a mean phonon of 30 meV the length √(ħ/2mω) is 16.1 Å. The polaron is bound by 19.9 meV, and its mass is 0.55. With the band's anisotropy, the coupling adds to the polaron's mass, to first order, as α = 0.92 would in a round band. By direction and band, the masses run from about 0.12 to 1.1 or more, so one mass stands for them only roughly.", "Each band within 0.12 eV of an edge is calculated out to 0.4 Å⁻¹ from it, and interpolated smoothly between the calculated directions. The conductivity mass is from the carriers' mean squared speed in those bands, by Boltzmann's weights. Their kT is set to two fifths of the phonons' energy, so that a parabolic band's current would be carried at that energy.", "For the coupling and the range of masses, a band is taken as a parabola in each direction, which understates α and the polaron's mass where it flattens further out. Where it doesn't reach the phonons' energy, the parabola is fitted where it comes nearest to that, and is rough. In the coupling, a split-off band counts by its Boltzmann factor at 300 K, or is left out if it's over 0.04 eV away and flat in some direction. A polaron's mass is the conductivity mass times the factor that Feynman's whole solution gives for the ellipsoid that best fits its band.", "The lowest vibration at Γ, at 20 cm⁻¹, is too near zero to tell whether the crystal would distort.", "With so narrow a calculated gap, ε∞ and a light band's mass can be far off, and the polarons' values with them."]}, "run_times": {"this_property": ["r²SCAN+rVV10 finite-difference Γ-point phonons with their ground state (8 atoms, 200 k-points): 4.2 min on 16 vCPUs (AMD EPYC).", "r²SCAN DFPT permittivity and Born charges with their ground state (8 atoms, 200 k-points, 1,344-point k-mesh for the field's response in a reduced basis): 11 min on 16 vCPUs (AMD EPYC).", "r²SCAN+rVV10 single point with band energies (8 atoms, 128 k-points, bands at 105 k-points): 21 s on 16 vCPUs (AMD EPYC).", "Together these used 4.2 vCPU-hours."]}}